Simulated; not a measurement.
{"formula": "K2VCl4", "space_group": "I4/mmm", "property": "refractive index and optical absorption", "method": {"name": "r²SCAN+U+rVV10 by independent particles, moved to HSE06's gap, without excitons, local fields, phonons or spin–orbit coupling", "program": "dft", "known_error": "We have no test on magnets, and in our tests on 54 other crystals with direct gaps over 1.2 eV, it missed the refractive index measured below the gap by 3% on average."}, "notes": ["In a magnet one shift for all transitions is crude, and those within an ion's own shell, which colour many such crystals, are missing.", "The onsets share the error of HSE06's gap. In our tests on 44 magnetic insulators of 3d metals, HSE06 missed the measured gap, mostly an edge of absorption, by 0.7 eV on average, and was usually too wide.", "The remaining notes are on the crystal's structure and ground state.", "In our tests on five chlorides and bromides, the gap in r²SCAN with a U was up to 1.5 eV too narrow.", "r²SCAN+U+rVV10 can choose the wrong magnetic order, or give one to a crystal that really has none."], "structure": {"cell": {"a": 4.895, "c": 15.473}, "sites": [["K", "4e", 0, 0, 0.359], ["V", "2a", 0, 0, 0], ["Cl", "4c", 0, 0.5, 0], ["Cl", "4e", 0, 0, 0.1615]], "relaxed_in": "r²SCAN+U+rVV10 (U = 1 eV on V)", "starting_structure": "a calculated one from the Alexandria database"}, "values": {"refractive_index_at_long_wavelengths": 1.66, "electronic_permittivity": 2.77, "refractive_index_at_589_nm": 1.68, "refractive_index_at_589_nm_by_polarisation": {"across c": 1.69, "along c": 1.68}, "birefringence_at_long_wavelengths": 0.004, "birefringence_at_589_nm": 0.005, "abbe_number": 44, "onset_of_direct_absorption_at_1_per_μm_eV": 5.45, "onset_above_band_gap_eV": 1.45, "onset_of_direct_absorption_at_10_per_μm_eV": 5.54, "direct_absorption_at_589_nm_per_μm": 0, "efficiency_of_an_ideal_solar_cell_0.5_μm_thick_by_direct_absorption_percent": 0.0}, "ground_state": {"method": "r²SCAN+U+rVV10", "program": "dft", "energy_above_hull_meV_per_atom": 24, "magnetic_order": "antiferromagnetic"}, "notes_on_the_results": {"notes": ["Every transition is moved up by 1.11 eV, which makes the least direct gap 4.05 eV, as in HSE06. The band gap in HSE06 is 4.00 eV, and without phonons nothing is absorbed between the two.", "The transition across r²SCAN+U+rVV10's least direct gap is forbidden or nearly so: its Kane energy 2|p|²/m is under 0.01 eV. The first transition at that point whose mean Kane energy is 1 eV or more lies 2.46 eV higher.", "Direct absorption that is under 1 per μm, but can still matter in a thick piece, begins at the least direct gap of 4.05 eV.", "The polarisations' onsets lie close together: their spread, from where one reaches 1 per μm to where all do, is 0.02 eV.", "Up to 11 eV, the mean ε₂, smoothed by 0.1 eV, has peaks of 1.2 at 5.7 eV, 2.8 at 8.1 eV, 3.9 at 9.0 eV and 3.5 at 10.6 eV."]}, "run_times": {"this_property": ["HSE06 single point with band energies (14 atoms, 3×3×3 k-mesh, bands at 6 k-points, spin-polarised): 24 s on 16 vCPUs (Intel Xeon).", "r²SCAN+U+rVV10 single point with independent-particle optics (14 atoms, 120 k-points, 60-point k-mesh for the optics, 136 bands, k·p interpolation between the k-points, spin-polarised): 62 s on 16 vCPUs (Intel Xeon).", "r²SCAN+U+rVV10 single point with independent-particle optics (14 atoms, 120 k-points, 1 k-point for the optics, 40 empty bands, spin-polarised): 28 s on 16 vCPUs (Intel Xeon).", "Together these used 30 vCPU-minutes."]}}